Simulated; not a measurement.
{"formula": "NaLiMgGe", "space_group": "F-43m", "property": "refractive index and optical absorption", "method": {"name": "r²SCAN by independent particles, moved to HSE06's gap, without excitons, local fields, phonons or spin–orbit coupling", "program": "dft", "known_error": "In our tests on 54 crystals with direct gaps over 1.2 eV, it missed the refractive index measured below the gap by 3% on average, while Abbe numbers were about a quarter too high, and absorption near the edge was often only half the measured."}, "caution": "Some of these results are doubtful; see the notes after them.", "structure": {"cell": {"a": 6.66}, "sites": [["Na", "4a", 0, 0, 0], ["Li", "4c", 0.25, 0.25, 0.25], ["Mg", "4d", 0.75, 0.75, 0.75], ["Ge", "4b", 0.5, 0.5, 0.5]], "relaxed_in": "r²SCAN", "starting_structure": "a calculated one from the Alexandria database"}, "values": {"refractive_index_at_long_wavelengths": 3.82, "electronic_permittivity": 14.6, "refractive_index_at_589_nm": 5.27, "abbe_number": null, "onset_of_direct_absorption_at_1_per_μm_eV": 1.12, "onset_above_band_gap_eV": 0.84, "onset_of_direct_absorption_at_10_per_μm_eV": 1.81, "direct_absorption_at_589_nm_per_μm": 23, "efficiency_of_an_ideal_solar_cell_0.5_μm_thick_by_direct_absorption_percent": 2.2}, "ground_state": {"method": "r²SCAN", "program": "dft", "energy_above_hull_meV_per_atom": 51, "magnetic_order": "none"}, "notes_on_the_results": {"notes": ["Every transition is moved up by 0.04 eV, which makes the least direct gap 1.01 eV, as in HSE06. The band gap in HSE06 is 0.28 eV, and without phonons nothing is absorbed between the two.", "The transition across r²SCAN's least direct gap, at Γ, is allowed: its Kane energy 2|p|²/m is 13.10 eV, as a mean over polarisations. That is summed over the 3 transitions within about 0.03 eV of the lowest.", "Up to 8 eV, the mean ε₂, smoothed by 0.1 eV, has a peak of 49 at 2.9 eV.", "Light of 589 nm lies above the direct gap, so the index there is the real part of a complex one, which we haven't tested and which can change fast with the wavelength. The index rises by 0.5042 from 656 to 486 nm, for an Abbe number of 8.5, which doesn't count, since the crystal absorbs at or near those wavelengths.", "Sunlight (AM1.5G) offers 69.0 mA/cm² above the band gap of 0.28 eV, of which a film 500 nm thick on a mirror, with no reflection at its front, absorbs 42.9 by direct transitions. With only the radiative loss of a perfect absorber with that gap, a film's efficiency would be 2.2%. With so indirect a gap a real film also absorbs with a phonon's help, as silicon does, and could be far more efficient.", "Spin–orbit coupling, which is left out, narrows the band gap by 0.06 eV, and may move the onsets by as much.", "The onsets share the error of HSE06's gap. In our tests on 27 semiconductors to which it gave under 1 eV, HSE06 missed the measured gap by 0.2 eV on average.", "The remaining notes are on the crystal's structure and ground state.", "In r²SCAN, a gap as narrow as this crystal's is often half the real one, or less."]}, "run_times": {"this_property": ["HSE06 single point with band energies (4 atoms, 6×6×6 k-mesh, bands at 1 k-point): 19 s on 16 vCPUs (Intel Xeon).", "r²SCAN single point with independent-particle optics (4 atoms, 432 k-points, 34 bands, k·p interpolation between the k-points): 25 s on 4 vCPUs (Intel Xeon).", "r²SCAN single point with independent-particle optics (4 atoms, 432 k-points, 1 k-point for the optics, 7 empty bands): 8 s on 4 vCPUs (Intel Xeon).", "Together these used 7.3 vCPU-minutes."]}}